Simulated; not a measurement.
{"formula": "Mg2Ag5Sn2", "space_group": "Amm2", "property": "electric field gradients and quadrupole couplings", "method": {"name": "r²SCAN", "program": "dft", "known_error": "In our tests on 74 crystals, 83 quadrupole couplings of various elements lay typically 10% from the measured ones, and within 25% four times in five, though small ones can be far off."}, "notes": ["The gradients are for atoms at rest. Vzz is the tensor's principal value of largest size. A coupling is the size of eQVzz/h, for the isotope's tabulated quadrupole moment Q (Stone, IAEA, INDC(NDS)-0833, 2021). A site's number counts its element's sites in the structure's order.", "Spin–orbit coupling is left out, which can move the gradients at and beside Sn. In our tests it moved some heavy elements' by next to nothing, and Bi's in Bi₂Se₃ by over half.", "The remaining notes are on the crystal's structure and ground state.", "r²SCAN puts grey tin, the reference for Sn, about 0.1 eV per atom too far below white tin, the metal (against the real difference in Mehl et al., arXiv:2010.07168). So a metal's formation energy can be about 0.1 eV too high for each Sn atom, as our fit to measured intermetallics also finds, with a wide scatter. That changes its energy above the hull only where elemental Sn is a competing phase."], "caution": "Some of these results are doubtful; see the notes after them.", "values": {"sites": {"Mg": {"Vzz_1e21_V_per_m2": -0.34, "asymmetry": 0.94, "Vzz_axis": "along c (towards a neighbouring Ag)", "isotope": "25Mg", "quadrupole_coupling_size_MHz": 1.64, "highest_NQR_line_MHz": 0.437}, "Ag1": {"Vzz_1e21_V_per_m2": -4.34, "asymmetry": 0.33}, "Ag2": {"Vzz_1e21_V_per_m2": 6.29, "asymmetry": 0.09}, "Ag3": {"Vzz_1e21_V_per_m2": 3.71, "asymmetry": 0.37}, "Sn1": {"Vzz_1e21_V_per_m2": -5.55, "asymmetry": 0.31}, "Sn2": {"Vzz_1e21_V_per_m2": 10.2, "asymmetry": 0.59}}}, "structure": {"cell": {"a": 8.389, "b": 4.622, "c": 9.292}, "sites": [["Mg", "4c", 0.296, 0, 0], ["Ag", "2a", 0, 0, 0.1346], ["Ag", "4c", 0.1772, 0, 0.7114], ["Ag", "4c", 0.3319, 0, 0.315], ["Sn", "2a", 0, 0, 0.436], ["Sn", "2b", 0.5, 0, 0.6157]], "relaxed_in": "r²SCAN", "starting_structure": "a calculated one from the Alexandria database"}, "ground_state": {"method": "r²SCAN", "program": "dft", "energy_above_hull_meV_per_atom": 108, "magnetic_order": "none"}, "notes_on_the_results": {"notes": ["At Ag1, Ag2, Ag3, Sn1 and Sn2, a coarser mesh of k-points may change the gradient by up to a quarter, or by 0.04 × 10²¹ V/m² where it is small.", "Where the asymmetry is near 1, Vzz's sign and axis say little."]}, "run_times": {"this_property": ["r²SCAN single point with electric field gradients, 2 runs (9 atoms): 23 s (1,024 k-points) and 33 s (2,160 k-points) on 16 vCPUs (AMD EPYC)."]}}